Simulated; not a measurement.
{"formula": "Pt7ZnSi2", "space_group": "I4/mmm", "property": "optical response and colour of a metal", "method": {"name": "r²SCAN", "program": "dft", "known_error": "In our tests on 21 metals, its reflectance near 633 nm missed the measured one by 4 percentage points in the median, but by 19 to 28 in copper, TiN and AuAl₂, and in an earlier test by 38 in VN."}, "notes": ["The spectrum is that of independent particles, without local fields or spin–orbit coupling. The free electrons' damping isn't calculated, but taken as 0.1 eV. The transitions between bands are smeared by 0.1 eV, and their lifetimes, which would smooth peaks and dips, are left out.", "A reflectance is a flat surface's at normal incidence, and the colour is that of its mirror reflection in daylight. They and ε are means over polarisations. The film is free-standing and has that mean ε, and the sunlight is AM1.5G. The sphere is far smaller than the wavelength, and a value for a range is a mean over photon energy.", "The lowest plasmon is taken as the first energy at which ε₁ rises through zero with an ε₂ under 2, or under 5 if that zero is sharp. The strongest peak of energy loss can lie far higher. Over 8 eV ε₁ often grazes zero, so the plasmon can be many eV wide, and another zero could have counted. Its energy hasn't been tested against measurement."], "values": {"unscreened_plasma_energy_of_free_electrons_eV": 3.99, "least_unscreened_plasma_energy_over_polarisations_eV": 3.88, "polarisation_of_plasmon_and_onset": "none, as they are those of the mean ε", "lowest_plasmon_eV": 19.81, "interband_onset_eV": null, "reflectance_percent": {"450 nm": 57, "550 nm": 62, "633 nm": 63, "650 nm": 62}, "permittivity_at_633_nm": {"ε1": -5.4, "ε2": 28}, "interband_ε2": {"0.5 eV": 99, "0.75 eV": 52, "1 eV": 42, "1.25 eV": 49, "1.5 eV": 35, "2 eV": 27, "3 eV": 13, "5 eV": 6.4}, "plasmonic_quality_−ε1/ε2_at_633_nm": 0.2, "colour_CIELAB": {"L*": 83, "a*": 0, "b*": 4, "C*": 4}, "sunlight_absorbed_by_an_opaque_piece_percent": 36, "daylight_through_a_10_nm_film_percent": 19, "width_of_hyperbolic_range_eV": 0.0, "absorption_of_a_small_sphere_in_water_um2_per_um3": {"400 to 700 nm": 15, "700 to 1350 nm": 3.8}, "mean_interband_ε2_from_800_to_2500_nm": 51}, "structure": {"cell": {"a": 3.959, "c": 19.408}, "sites": [["Pt", "2a", 0, 0, 0], ["Pt", "4d", 0, 0.5, 0.25], ["Pt", "8g", 0, 0.5, 0.1021], ["Zn", "2b", 0, 0, 0.5], ["Si", "4e", 0, 0, 0.1737]], "relaxed_in": "r²SCAN", "starting_structure": "a guess, made by putting other elements into another crystal's structure, and relaxing or resizing it with learned potentials"}, "ground_state": {"method": "r²SCAN", "program": "dft", "energy_above_hull_meV_per_atom": 0, "magnetic_order": "none"}, "notes_on_the_results": {"notes": ["The free electrons' plasma energy is 3.99 eV (4.0 across c and 3.9 along c). The mean ε₁ first rises through zero at 0.98 eV, but with an ε₂ of 45 that is too damped to count as a plasmon. The lowest zero that is sharp, or has little loss, is the plasmon at 19.81 eV.", "Up to 8 eV, the mean ε₂ of the transitions between bands has a local peak of 106 at 0.4 eV. It is already over 1 at 0.3 eV, the lowest energy that is looked at, so no onset is given. A clear window, in which it stays under 1 just above the plasmon, is looked for only where the plasmon lies under 5 eV.", "The absorption of a small sphere of it in water has no strong, clear peak between 0.5 and 5 eV, but rises to 67 μm² per μm³ by 5 eV. The sphere's plasmon needs ε₁ near −3.5 and a small ε₂.", "From 6.93 eV to 7.63 eV, ε₁ is negative for one polarisation and positive for another, and that is the widest of several such stretches. But to count as hyperbolic it has to be larger in size than ε₂ in both, and no such range is 0.05 eV wide. Within that stretch it comes nearest at 7.39 eV, where ε is 0.38 + 4.6i across c and −0.37 + 4.8i along c."]}, "run_times": {"this_property": ["r²SCAN single point with independent-particle optics (10 atoms, 512 k-points, 156 bands, k·p interpolation between the k-points): 2.5 min on 4 vCPUs (AMD EPYC)."]}}